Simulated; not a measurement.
{"formula": "Y4ZnN3", "space_group": "P6_3/mmc", "property": "orbital make-up of the electronic states", "method": {"name": "r²SCAN, with Löwdin's projections of the states", "program": "our DFT code", "known_error": "In our tests on 61 crystals, our DFT code and VASP agreed within 0.05 eV on a centre and 1 point on a share nine times in ten, but another choice of orbitals often changes a share by 10 to 60% of itself, and typically moves a centre by 0.1 eV, or by 0.3 for an early metal's d and 0.7 for a metal's p."}, "notes": ["Our DFT code projects the states on free atoms' orbitals, made orthogonal by Löwdin's method, and our own script averages over energy, so counts and shares are approximate.", "A shell's centre is the mean energy of the middle 80% of its filled states, over all its element's atoms, and its marks are the means around their 10% and 90% points. Its count includes its share of the bonds, so a formally empty shell has one too.", "What a shell has below the lowest energy that is counted, as in the 2s bands of N, O and F, is left out, so its count can be short.", "In our tests against measurement (in arXiv:1505.05245 and arXiv:2007.11150), r²SCAN put the d states of Zn and Cd 1.6 to 3.2 eV too high.", "Energies are from the Fermi level, and states are counted down to −12 eV, or −17 for Zn 3d. A shell may have gaps between its marks, so its centre is a mean and needn't be a level. Weight in a distant band can pull a mark far out, and the centre too.", "Densities of states are of both spins, and are converged to about 5%, except beside narrow peaks and in dips. Those at the Fermi level are averaged over about 0.1 eV, so beside a steep edge they take in its tail.", "The rest of the states lies in shells that aren't named, such as most elements' outer s, or in no orbital, as between the atoms. Most metals' empty p shells aren't projected on, so their neighbours' counts and shares take in part of that weight.", "The d shell of Y is wide enough to take in part of the neighbours' states, so its weight in the filled states and at the Fermi level can be too high."], "caution": "The crystal's structure or ground state is in some doubt; see the notes after the results.", "values": {"filled_shells": {"Y 4d": {"electrons_per_atom": 1.7, "centre_eV": -2.88, "lower_mark_eV": -4.6, "upper_mark_eV": -0.4}, "Zn 3d": {"electrons_per_atom": 10.0, "centre_eV": -7.04, "lower_mark_eV": -7.1, "upper_mark_eV": -6.9}, "N 2p": {"electrons_per_atom": 4.2, "centre_eV": -3.41, "lower_mark_eV": -4.5, "upper_mark_eV": -2.7}}, "states_at_the_fermi_level_per_eV_per_atom": 0.28, "mean_states_per_eV_per_atom_in_ranges_from_the_fermi_level": {"−1.5 to 0 eV": 0.25, "−0.3 to 0 eV": 0.31, "0 to 0.3 eV": 0.32, "0 to 1.5 eV": 0.36}, "shares_at_the_fermi_level_percent": {"Y 4d": 72, "N 2p": 5, "the rest": 22}, "states_at_the_fermi_level_per_eV_per_atom_of_its_element": {"Y 4d": 0.4, "Zn 3d": 0.006, "N 2p": 0.038}}, "structure": {"cell": {"a": 3.477, "c": 26.244}, "sites": [["Y", "4e", 0, 0, 0.1582], ["Y", "4f", "1/3", "2/3", 0.0525], ["Zn", "2c", "1/3", "2/3", 0.25], ["N", "2a", 0, 0, 0], ["N", "4f", "1/3", "2/3", 0.6097]], "relaxed_in": "r²SCAN", "starting_structure": "a calculated one from the Open Quantum Materials Database"}, "ground_state": {"method": "r²SCAN", "program": "our DFT code", "energy_above_hull_meV_per_atom": 97, "magnetic_order": "ferromagnetic", "kind_of_order_is_decided_in_this_method": false}, "notes_on_the_results": {"notes": ["Within 1.5 eV of the Fermi level the density of states, per eV and atom and averaged over about 0.1 eV, is highest (0.51) at −0.70 eV. It stays above half of that from −0.97 to +1.43 eV. Unaveraged, it is under 0.002, as in a gap or a very light band, from about −2.02 to −1.27 eV.", "The remaining notes are on the crystal's structure and ground state.", "The magnetic order is undecided, since no order with opposed spins was tried. DFT often gives a metal weak moments that the real one lacks, so this one's may not be real."]}, "run_times": {"this_property": ["Our DFT code, r²SCAN single point with density of states, 2 runs (16 atoms, 1,452-point k-mesh for the density of states, spin-polarised): 56 s (432 k-points) and 71 s (972 k-points) on 16 vCPUs (AMD EPYC)."]}}